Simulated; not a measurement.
{"formula": "EuVO4", "space_group": "I4_1/amd", "property": "relaxed structure and ground state", "method": {"name": "RPBE", "program": "dft", "in_general": "The crystal is relaxed with density functional theory in a plane-wave PAW code, using RPBE, a GGA functional, with spin. DFT starts from a learned potential's guess (PET-MAD or PET-OMat) where that lies near the starting structure, and from the starting structure too where the guess goes far. A few collinear magnetic orders are tried wherever a moment survives, and the relaxation keeps the starting symmetry unless such an order lowers it. All this is at 0 K, for perfectly ordered crystals, without zero-point energy, spin–orbit coupling, a Hubbard U or long-range dispersion forces.", "caveats": ["The ground state's runs didn't search the filling of the open d or f shell, so a state of lower energy, perhaps with a gap, may have been missed."]}, "notes": ["Eu's 4f electrons are in the valence. Functionals often place such levels poorly, and we haven't tested RPBE on them."], "caution": "Some of these results are doubtful; see the notes after them.", "values": {"volume_Å3_per_atom": 14.94, "density_g_per_cm3": 4.94, "formation_energy_eV_per_atom": -2.593, "band_gap_eV": 0.0, "magnetic_order": "ferromagnetic", "net_spin_moment_μB_per_formula_unit": 6.0, "largest_atomic_spin_moment_μB": 6.07}, "structure": {"origin_choice": 2, "cell": {"a": 7.442, "c": 6.475}, "sites": [["Eu", "4a", 0, 0.75, 0.125], ["V", "4b", 0, 0.25, 0.375], ["O", "16h", 0, 0.0702, 0.2057]], "relaxed_in": "RPBE", "starting_structure": "a calculated one from the Materials Project", "before_relaxation": {"space_group": "I4_1/amd", "origin_choice": 2, "cell": {"a": 7.295, "c": 6.402}, "sites": [["Eu", "4a", 0, 0.75, 0.125], ["V", "4b", 0, 0.25, 0.375], ["O", "16h", 0, 0.0685, 0.2043]]}}, "notes_on_the_results": {"notes": ["Relaxed EuVO₄: space group I4_1/amd, 12 atoms in the primitive cell, 14.94 Å³ per atom, 4.94 g/cm³", "Neighbours: Eu has 8 O (4 at 2.44 and 4 at 2.52 Å) [distorted EuO₈ triangular dodecahedron]. V has 4 O at 1.73 Å [VO₄ tetrahedron, angles 101 to 114°]. O has 1 V at 1.73 Å and 2 Eu at 2.44 and 2.52 Å. The shortest Eu–V distance is 3.24 Å.", "Formation energy: −2.593 eV per atom, from hcp Eu (space group P6_3/mmc, ferromagnetic in RPBE; RPBE puts this form 24 meV per atom lower than bcc Eu), bcc V (space group Im-3m) and O₂ molecules.", "A moment of about 6 μB marks Eu as trivalent, or nearly so. The real trivalent ion has no moment in its ground state, since its orbital moment, which is left out here, cancels its spin. Functionals also tend to put its one empty majority-spin 4f level too low, which can make a gap far too narrow.", "Magnetism: ferromagnetic, with a net moment of 6.00 μB per formula unit (μ₀M = 0.780 T). The moments within atomic spheres, whose radii are about 0.4 of each atom's shortest bond and so grow with it, are Eu 6.07, O −0.06 μB.", "This is the lowest state found from 14 collinear starts. On the structure relaxed from parallel spins, rougher runs with fewer k-points give the states these energies in meV per Eu, by the share of Eu–Eu pairs that are opposed: parallel, 0; 1/4 at 4.06 Å and 1/4 at 6.12 Å, +18.0; 1/4 at 4.06 Å and 3/4 at 6.12 Å, +21; half at 4.06 Å and half at 6.12 Å, +30; all at 4.06 Å and all at 6.12 Å, +45. With each relaxed and with the full k-points, the best other state of short period lies 19.9 meV per Eu higher. An order that turns over less often, as with two layers up and two down, or unevenly, as with one spin in four, lies closer to parallel spins, at +14.9 meV per Eu with the full k-points, but isn't counted as the best other state. The list leaves out further states, from +39 up.", "Band gap (RPBE): none, so it is a metal. The density of states at the Fermi level, averaged over about 0.1 eV, is 1.60 per eV per atom. Its spin polarisation is 100%, in favour of the majority spin. It is a half-metal: the minority spin has a gap of 3.21 eV, with the Fermi level 0.49 eV above the gap's lower edge."], "on_the_method": {"caveats": ["A moment of about 6 μB marks Eu as trivalent, or nearly so. The real trivalent ion has no moment in its ground state, since its orbital moment, which is left out here, cancels its spin. Functionals also tend to put its one empty majority-spin 4f level too low, which can make a gap far too narrow."]}}, "run_times": {"this_calculation": ["RPBE single point (12 atoms, 4×4×4 k-mesh, spin-polarised): 16 s on 4 vCPUs (Intel Xeon).", "RPBE relaxation, 5 runs (spin-polarised): from 10 s (12 atoms, 6×6×6 k-mesh, 6 steps) to 81 s (48 atoms, 60 k-points, 6 steps) on 16 vCPUs (Intel Xeon), summing to 2.7 min.", "RPBE single point, 14 runs (spin-polarised): from 9 s (12 atoms, 5×5×5 k-mesh, light settings) to 40 s (12 atoms, 8×8×8 k-mesh) on 4 vCPUs (Intel Xeon), summing to 4.6 min.", "RPBE single point, 6 runs (spin-polarised): from 6 s (24 atoms, 64 k-points, light settings) to 92 s (24 atoms, 256 k-points) on 16 vCPUs, summing to 3.5 min.", "RPBE single point with band energies (12 atoms, 8×8×8 k-mesh, bands at 146 k-points, spin-polarised): 17 s on 16 vCPUs (Intel Xeon).", "RPBE single point with band energies (12 atoms, 8×8×8 k-mesh, bands at 9 k-points, spin-polarised): 37 s on 4 vCPUs (Intel Xeon).", "Together these used 2.1 vCPU-hours."]}}